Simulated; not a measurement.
{"formula": "SrNi3Sn2", "space_group": "C2/m", "property": "relaxed structure and formation energy", "method": {"name": "r²SCAN", "program": "dft", "known_error": "On alloys and other crystals with few anions or none in our tests, it missed measured formation enthalpies by 0.05 eV per atom and volumes by 1.5% on average. Its competing phases and elements may have used any of our builds. Put on one zero, their energies agreed within 0.13 meV per atom in nine of ten, but about one magnetic run in fifty ended in another state."}, "notes": ["A learned potential took the relaxation's first steps, and DFT finished it. No distortion of lower symmetry was looked for, except any that an order of spins or orbitals brings, so the crystal may be unstable against one.", "The values with spin–orbit coupling rest on a further run, with no atom moved. All the others leave it out.", "The hull is built from a list of measured and predicted phases of these elements, in the same method. Most of those were relaxed by a learned potential and then loosely by DFT, which in a few left the potential's cell as it was.", "In our tests the cohesive energies of 22 transition metals missed by 0.4 eV per atom on average, and a compound carries its elements' errors in proportion.", "The states at the Fermi level are averaged over about 0.1 eV.", "A label such as Ni1 counts that element's sites, in the structure's order.", "The formation energy is relative to fcc Sr (ferromagnetic in r²SCAN, unlike the real metal; the moments lower that metal by about 8 meV per Sr atom), ferromagnetic fcc Ni and grey Sn.", "r²SCAN puts grey tin, the reference for Sn, about 0.1 eV per atom too far below white tin, the metal (against the real difference in Mehl et al., arXiv:2010.07168). So a metal's formation energy can be about 0.1 eV too high for each Sn atom, as our fit to measured intermetallics also finds, with a wide scatter. That changes its energy above the hull only where elemental Sn is a competing phase."], "values": {"formation_energy_eV_per_atom": -0.284, "energy_above_hull_meV_per_atom": 71, "cohesive_energy_eV_per_atom": 4.0, "band_gap_eV": 0.0, "states_at_fermi_level_per_eV_per_atom": 0.61, "unenhanced_sommerfeld_coefficient_mJ_per_K2_per_mol_of_atoms": 1.43, "density_g_per_cm3": 6.99, "volume_Å3_per_atom": 19.85, "magnetic_order": "none", "formation_energy_with_spin_orbit_eV_per_atom": -0.284, "band_gap_with_spin_orbit_eV": 0.0, "states_at_fermi_level_with_spin_orbit_per_eV_per_atom": 0.61, "dimensions_of_bonding": 3, "is_polar": false, "nearest_neighbours_Å": {"Ni–Ni": 2.31, "Ni–Sn": 2.49, "Sr–Ni": 3.08}, "neighbours": {"Sr": "8 Ni (4 at 3.08 to 3.33 and 4 at 3.81 to 3.91 Å) and 8 Sn at 3.42 to 3.86 Å", "Ni1": "5 Ni (1 at 2.31, 2 at 2.59 and 2 at 2.92 Å), 4 Sn (2 at 2.49, 1 at 2.64 and 1 at 2.73 Å) and 1 Sr at 3.08 Å", "Ni2": "4 Sn (1 at 2.53, 1 at 2.58 and 2 at 2.63 Å), 3 Ni (1 at 2.61 and 2 at 2.63 Å) and 3 Sr (1 at 3.15 and 2 at 3.33 Å)", "Ni3": "4 Sn (2 at 2.53, 1 at 2.59 and 1 at 2.72 Å), 6 Ni at 2.55 to 2.92 Å and 3 Sr (1 at 3.81 and 2 at 3.91 Å)", "Sn1": "7 Ni at 2.53 to 2.73 Å, 3 Sr (2 at 3.53 and 1 at 3.71 Å) and 2 Sn at 3.55 Å [1 more Sr at 3.86 Å]", "Sn2": "5 Ni at 2.49 to 2.72 Å, 1 Sn at 3.07 Å and 4 Sr (2 at 3.42 and 2 at 3.56 Å) [2 more Sn at 3.55 Å]"}, "lowest_mixture_of_other_formulas": [{"formula": "Ni3Sn2", "space_group": "Pnma", "share_of_atoms": 0.417, "formation_energy_eV_per_atom": -0.215, "structure_is_from": "the Materials Project"}, {"formula": "SrSn", "space_group": "Cmcm", "share_of_atoms": 0.333, "formation_energy_eV_per_atom": -0.795, "structure_is_from": "the Materials Project"}, {"formula": "Ni", "share_of_atoms": 0.25}], "energy_above_that_mixture_meV_per_atom": 71}, "structure": {"cell": {"a": 16.281, "b": 4.323, "c": 7.566, "beta": 116.55}, "sites": [["Sr", "4i", 0.1535, 0, 0.0937], ["Ni", "4i", 0.0076, 0, 0.6594], ["Ni", "4i", 0.3011, 0, 0.5395], ["Ni", "4i", 0.4146, 0, 0.3811], ["Sn", "4i", 0.1649, 0, 0.615], ["Sn", "4i", 0.474, 0, 0.7784]], "relaxed_in": "r²SCAN", "before_relaxation": {"source": "a calculated one from the Alexandria database", "space_group": "C2/m", "cell": {"a": 16.459, "b": 4.369, "c": 7.607, "beta": 116.75}, "sites": [["Sr", "4i", 0.1541, 0, 0.0939], ["Ni", "4i", 0.0078, 0, 0.6612], ["Ni", "4i", 0.3006, 0, 0.5387], ["Ni", "4i", 0.4142, 0, 0.3781], ["Sn", "4i", 0.1654, 0, 0.6179], ["Sn", "4i", 0.4737, 0, 0.7794]]}}, "notes_on_the_results": {"notes": ["Another structure of this formula, one built by analogy with a form of SrNi₃Ge₂, in space group P6_3/mmc, lies 24 meV per atom below the crystal. That structure has a formation energy of −0.307 eV per atom and 19.5 Å³ per atom, and is listed with 12 atoms in its primitive cell. On its own mesh of k-points, that structure's gap is zero in r²SCAN.", "No lower state came from starting with parallel or opposed spins."]}, "run_times": {"relaxation_and_ground_state": ["The learned potential PET-OMat, first guess at the structure, which DFT may not use (12 atoms): 10 s on 4 vCPUs (AMD EPYC).", "r²SCAN single point, 2 runs (12 atoms): 15 s (135 k-points, light settings) and 38 s (48 k-points, spin-polarised) on 4 vCPUs (Intel Xeon).", "r²SCAN single point, 10 runs (12 atoms): from 9 s to 26 s (both of those: 135 k-points, spin-polarised, light settings) on 16 vCPUs, summing to 2.8 min.", "r²SCAN relaxation (12 atoms, 160 k-points, 5 steps): 16 s on 16 vCPUs (Intel Xeon).", "r²SCAN single point with band energies (12 atoms, 192 k-points, bands at 278 k-points): 21 s on 16 vCPUs (Intel Xeon).", "r²SCAN single point with density of states (12 atoms, 80 k-points, 640-point k-mesh for the density of states): 27 s on 16 vCPUs (Intel Xeon).", "r²SCAN+SOC single point with density of states (12 atoms, 80 k-points, 640-point k-mesh for the density of states): 29 s on 16 vCPUs (AMD EPYC).", "Together these used 74 vCPU-minutes."]}}